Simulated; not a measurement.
{"formula": "V3MoMn4", "space_group": "Pmmm", "property": "plasma frequency and Fermi velocity", "method": {"name": "r²SCAN", "program": "The DFT code and BoltzTraP2 26.3.1", "known_error": "In our tests on 28 metals, its plasma frequencies missed the measured ones by 13% in the median and were mostly too high, most of all in the magnets Fe and FeSn, at 1.7 and 2.6 times the measured."}, "notes": ["BoltzTraP2 interpolated the bands from 810 irreducible k-points. The sums over the Fermi surface are at 300 K, without spin–orbit coupling. The plasma frequency is Drude's, unscreened. All electrons are taken to have one mean free path λ, which isn't calculated. Correlations that make electrons heavier are left out.", "These are the figures of the magnetic order that is given, and can change much with that order.", "The remaining notes are on the crystal's structure and ground state.", "r²SCAN can give a metal moments that are too large, or that the real one lacks, and can choose the wrong order.", "r²SCAN's large moments on V made several metals' volumes over 5% too large in our tests."], "values": {"plasma_frequency_eV": 4.27, "rms_fermi_velocity_1e5_m_per_s": 3.56, "resistivity_times_mean_free_path_1e-16_ohm_m2": 10.7, "lowest_plasma_frequency_eV": 3.92, "highest_plasma_frequency_eV": 4.47, "resistivity_times_mean_free_path_along_best_axis_1e-16_ohm_m2": 9.73, "resistivity_times_mean_free_path_along_worst_axis_1e-16_ohm_m2": 12.5, "spin_polarisation_of_current_percent": 29}, "structure": {"cell": {"a": 2.979, "b": 4.275, "c": 8.572}, "sites": [["V", "1a", 0, 0, 0], ["V", "2r", 0, 0.5, 0.2479], ["Mo", "1c", 0, 0, 0.5], ["Mn", "1f", 0.5, 0.5, 0], ["Mn", "1h", 0.5, 0.5, 0.5], ["Mn", "2s", 0.5, 0, 0.2468]], "relaxed_in": "r²SCAN", "starting_structure": "a calculated one from the Alexandria database"}, "ground_state": {"method": "r²SCAN", "program": "dft", "energy_above_hull_meV_per_atom": 71, "magnetic_order": "ferrimagnetic"}, "notes_on_the_results": {"notes": ["The plasma frequency is 4.47 eV along b, 4.41 along a and 3.92 along c, with a root mean square of 4.27.", "The resistivity times λ is 9.73 × 10⁻¹⁶ Ω m² along b, 10.2 along a and 12.5 along c, with a harmonic mean of 10.7.", "The mean plasma frequency is 3.43 eV for the majority spin and 2.55 eV for the minority spin, which add in squares. In these sums the two spins have 0.41 and 0.35 states per eV and atom, with root-mean-square velocities of 3.89 and 3.13 × 10⁵ m/s. With one relaxation time, the current's spin polarisation is 29%, in favour of the majority spin."]}, "run_times": {"this_property": ["r²SCAN single point with band energies, 6 runs (8 atoms, 768 k-points, spin-polarised): from 18 s to 44 s (both of those: bands at 320 k-points) on 16 vCPUs, summing to 2.8 min.", "BoltzTraP2, band interpolation and Boltzmann transport, 3 runs (8 atoms): from 7 s (19 bands, 130 irreducible k-points) to 10 s (18 bands, 810 irreducible k-points) on 4 vCPUs (Intel Xeon), summing to 25 s.", "Together these used 46 vCPU-minutes."]}}